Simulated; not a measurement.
{"formula": "C6H6ClNO2S", "space_group": "Cc", "property": "refractive index and optical absorption", "method": {"name": "r²SCAN+rVV10 by independent particles, moved to HSE06's gap, without excitons, local fields, phonons or spin–orbit coupling", "program": "dft", "known_error": "In our tests on three crystals of molecules or rare-gas atoms the refractive index was 6 to 9% too high, partly because their relaxed cells are denser than the measured ones."}, "notes": ["Local fields, which are strong in a molecule or a molecular ion, would lower the index most along its bonds, and can halve the birefringence, though they hardly changed a carbonate's.", "The onsets rest on HSE06's gap, which is too narrow in such crystals, and leave out excitons, which lower a real edge and so take back much of that error, or reverse it. In our two tests, that gap lay 0.3 and 0.4 eV above the measured edge of absorption.", "The remaining notes are on the crystal's structure and ground state.", "In a crystal of molecules, the gap in r²SCAN+rVV10 was typically 35 to 45% narrower than by G₀W₀ in our tests."], "values": {"refractive_index_at_long_wavelengths": 1.76, "electronic_permittivity": 3.08, "refractive_index_at_589_nm": 1.79, "refractive_index_at_589_nm_by_polarisation": {"at 20° from c": 1.57, "along b": 1.89, "at 17° from a": 1.9}, "birefringence_at_long_wavelengths": 0.297, "birefringence_at_589_nm": 0.331, "abbe_number": 26, "onset_of_direct_absorption_at_1_per_μm_eV": 5.02, "onset_above_band_gap_eV": 0.01, "onset_of_direct_absorption_at_10_per_μm_eV": 5.07, "direct_absorption_at_589_nm_per_μm": 0, "efficiency_of_an_ideal_solar_cell_0.5_μm_thick_by_direct_absorption_percent": 0.0}, "structure": {"cell": {"a": 7.021, "b": 14.392, "c": 7.429, "beta": 92.93}, "sites": [["C", "4a", 0, 0.0423, 0], ["C", "4a", -0.0002, 0.0539, 0.4891], ["C", "4a", 0.1602, 0.0927, 0.9555], ["C", "4a", 0.1605, 0.1001, 0.4338], ["C", "4a", 0.3217, 0.0456, 0.9015], ["C", "4a", 0.322, 0.0506, 0.3905], ["H", "4a", 0.0589, 0.2596, 0.7018], ["H", "4a", 0.1628, 0.1751, 0.4228], ["H", "4a", 0.3032, 0.2556, 0.73], ["H", "4a", 0.3768, 0.4208, 0.5441], ["H", "4a", 0.3749, 0.4073, 0.024], ["H", "4a", 0.4479, 0.0864, 0.3484], ["O", "4a", 0.3077, 0.2436, 0.0988], ["O", "4a", 0.4592, 0.2637, 0.5275], ["N", "4a", 0.1762, 0.2652, 0.788], ["S", "4a", 0.1503, 0.2152, 0.9789], ["Cl", "4a", 0.0253, 0.3948, 0.3463]], "relaxed_in": "r²SCAN+rVV10", "starting_structure": "a measured one from the Crystallography Open Database"}, "ground_state": {"method": "r²SCAN+rVV10", "program": "dft", "energy_above_hull_meV_per_atom": 291, "magnetic_order": "none"}, "notes_on_the_results": {"notes": ["Every transition is moved up by 0.77 eV, which makes the least direct gap 5.02 eV, as in HSE06. That is also its band gap, to within 0.02 eV.", "The transition across r²SCAN+rVV10's least direct gap, at Γ, is weak: its Kane energy 2|p|²/m is 0.43 eV, as a mean over polarisations. That is summed over the 2 transitions within about 0.03 eV of the lowest. The first transition at that point whose mean Kane energy is 1 eV or more lies 0.35 eV higher. But absorption is strong just above that gap, so the transition across the least direct gap doesn't describe the edge.", "The polarisations' onsets lie close together: their spread, from where one reaches 1 per μm to where all do, is 0.07 eV.", "Up to 12 eV, the mean ε₂, smoothed by 0.1 eV, has peaks of 7.7 at 5.7 eV, 0.96 at 7.9 eV and 4.2 at 11.5 eV.", "The remaining notes are on the crystal's structure and ground state.", "Its volume ends 6% smaller than in the measured structure from which it began. The calculation leaves out thermal and zero-point expansion."]}, "run_times": {"this_property": ["HSE06 single point with band energies (34 atoms, 3×3×3 k-mesh, bands at 6 k-points): 26 s on 16 vCPUs (AMD EPYC).", "r²SCAN+rVV10 single point with independent-particle optics (34 atoms, 48 k-points, 24-point k-mesh for the optics, 148 bands, k·p interpolation between the k-points): 20 s on 16 vCPUs (AMD EPYC).", "r²SCAN+rVV10 single point with independent-particle optics (34 atoms, 48 k-points, 1 k-point for the optics, 54 empty bands): 19 s on 16 vCPUs (AMD EPYC).", "Together these used 17 vCPU-minutes."]}}